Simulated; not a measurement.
{"formula": "Ba2YbInSe5", "space_group": "Cmc2_1", "property": "surface energy and work function", "of": {"face": "(0 1 0)", "termination": "Se, with InSe at 1.04 Å beneath it as cut"}, "method": {"name": "r²SCAN+rVV10 on a slab", "program": "dft", "known_error": "In our r²SCAN tests on four faces of Fe and Ni, work functions were 0.25 to 1.0 eV too low, and Fe's mean surface energy matched measurement; other magnets' are untested."}, "notes": ["The slab was started in the crystal's magnetic order, and no other was tried at the face.", "Its f electrons can settle in other orbitals than the crystal's, which isn't checked directly. In our tests that moved a metal's surface energy by about 0.1 J/m², and made an oxide's far too high.", "The surface stress is rough: in our test on one face of a metal, it went from 0.8 to 1.9 N/m with the mesh and the thickness.", "The moments are sizes, for each element's outermost atoms, however deep those lie. Each is within a sphere whose radius is about 0.4 of its atom's shortest bond, so a change in that bond at the face changes the value by that alone.", "The cut isn't flat, but goes round some atoms.", "The cut breaks 10.6 Ba–Se (3.27 to 3.61 Å) bonds per nm², for the two new faces together.", "The slab is bare and stoichiometric. A learned potential (PET-OMat) chose its cut and starting positions, from which r²SCAN+rVV10 relaxed it. A reconstruction may have been missed, and no other thickness was tried.", "The values leave out spin–orbit coupling.", "The remaining notes are on the crystal's structure and ground state.", "r²SCAN binds trivalent Yb too weakly, by about 0.6 eV for each Yb atom beyond its usual error, and divalent YbCl₂ by 0.4, in our tests against measurement. It also puts Yb's filled 4f levels too high, which narrows the gap of a compound of divalent Yb or closes it.", "r²SCAN+rVV10 can give a metal moments that are too large, or that the real one lacks, and can choose the wrong order."], "caution": "The crystal's structure or ground state is in some doubt; see the notes after the results.", "values": {"surface_energy_J_per_m2": 0.49, "work_function_eV": 5.62, "tensile_surface_stress_averaged_over_directions_N_per_m": 0.6, "outer_atoms_move_out_from_slab_middle_A": {"Se": 0.05}, "moment_within_spheres_of_topmost_atoms_μB": {"Yb": 0.65}, "their_moment_within_spheres_in_the_crystal_μB": {"Yb": 0.67}}, "structure": {"cell": {"a": 4.28, "b": 18.653, "c": 13.274}, "sites": [["Ba", "4a", 0, 0.1189, 0], ["Ba", "4a", 0, 0.1323, 0.3679], ["Yb", "4a", 0, 0.2095, 0.6649], ["In", "4a", 0, 0.4473, 0.2442], ["Se", "4a", 0, 0.0506, 0.6306], ["Se", "4a", 0, 0.2935, 0.0262], ["Se", "4a", 0, 0.3113, 0.3117], ["Se", "4a", 0, 0.3569, 0.6812], ["Se", "4a", 0, 0.4959, 0.9167]], "relaxed_in": "r²SCAN+rVV10", "starting_structure": "a calculated one from the Materials Project", "slab": {"atoms": 72, "thickness_A": 18.7, "surface_cell": {"a": 8.56, "b": 13.27, "gamma": 90.0}}}, "ground_state": {"method": "r²SCAN+rVV10", "program": "dft", "energy_above_hull_meV_per_atom": 0, "magnetic_order": "antiferromagnetic"}, "notes_on_the_results": {"notes": ["The remaining notes are on the crystal's structure and ground state.", "With an open 4f shell on Yb, the crystal may really have a gap: in our tests r²SCAN left none in NaYbS₂, to which HSE06 gave 2.2 eV.", "Spin–orbit coupling takes the ground state's density of states at the Fermi level from 0.17 to 0.52 per eV per atom. So large a change may come from a sharp peak, and is then unreliable."]}, "run_times": {"this_property": ["The learned potential PET-OMat, first guess at the structure, which DFT may not use (36 atoms): 10 s on 4 vCPUs (AMD EPYC).", "The learned potential PET-OMat, screening and relaxations of candidate slabs, 3 runs (at most 96 atoms): from 1.7 min (1 face) to 4.9 min (7 faces) on 16 vCPUs (AMD EPYC), summing to 8.9 min.", "r²SCAN+rVV10 relaxation in a fixed cell, 3 runs (spin-polarised, cell with vacuum, 6 steps): from 6.3 min to 12 min (both of those: 72 atoms, 15 k-points) on 16 vCPUs (Intel Xeon), summing to 25 min.", "r²SCAN+rVV10 single point, 6 runs (spin-polarised): from 6.5 min (36 atoms, 245 k-points) to 21 min (72 atoms, 28 k-points, cell with vacuum) on 16 vCPUs (Intel Xeon), summing to 74 min.", "Together these used 29 vCPU-hours.", "These runs were for 3 cuts of its faces together."]}}